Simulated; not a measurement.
{"series": "The ions of WHX2, in the gas", "what_changes": "the ligand X", "about": "These values are gathered from the members' own records, and the series may have further members that aren't given here. A pair of members is compared in the methods that have both. The methods disagree on it if two put it in opposite orders, each by more than any stated margin, and it's otherwise too close to tell if one is within that margin. Signs are counted likewise. A percentage is null where the mean size is within the margin. Agreement between methods doesn't show that they're right.", "quantities": [{"quantity": "the vertical ionisation energy, in eV", "methods_and_checks": ["Single points in PySCF, in a triple-zeta basis with diffuse functions (quadruple zeta for CCSD(T)), on ωB97X-D3(BJ) structures, with a shared spin–orbit shift and, unless the value is vertical, zero-point energy. A member may never have been made. The check that follows covers only the members that are marked as within it. On 24 measured vertical ionisation energies of transition metals' compounds (d⁰ and d¹⁰ halides and oxides, metallocenes and two carbonyls), ωB97M-V is off by a mean of 0.22 eV (2.3%), which passes the limit of 5% that was set beforehand, as do its trends."], "members": [{"member": "WCp2H (X = Cp)", "ωB97M-V": 5.99, "PBE0-D3(BJ)": 6.01, "r²SCAN-D4": 6.06, "B2GP-PLYP-D3(BJ)": 6.12}, {"member": "WHF2 (X = F)", "note": "The doublet of WHF2 lies too close to its quartet to be sure of its spin.", "ωB97M-V": 8.7, "PBE0-D3(BJ)": 8.75, "r²SCAN-D4": 8.61, "B2GP-PLYP-D3(BJ)": 8.64, "CCSD(T)": 8.66}, {"member": "WHCl2 (X = Cl)", "ωB97M-V": 8.46, "PBE0-D3(BJ)": 8.42, "r²SCAN-D4": 8.26, "B2GP-PLYP-D3(BJ)": 8.3, "CCSD(T)": 8.36}], "agreement": {"margin": 0.05, "all methods": {"on_each_member's_sign": {"agree": 3, "disagree": 0}, "on_each_pair's_order": {"agree": 3, "disagree": 0}}, "PBE0-D3(BJ) against ωB97M-V": {"on_each_member's_sign": {"agree": 3, "disagree": 0}, "on_each_pair's_order": {"agree": 3, "disagree": 0}, "mean_difference": 0.01, "mean_absolute_difference_as_percent_of_the_mean_size": 0.5, "mean_absolute_difference_in_changes_between_members_as_percent_of_their_mean_size": 3.3}, "r²SCAN-D4 against ωB97M-V": {"on_each_member's_sign": {"agree": 3, "disagree": 0}, "on_each_pair's_order": {"agree": 3, "disagree": 0}, "mean_difference": -0.0733, "mean_absolute_difference_as_percent_of_the_mean_size": 1.6, "mean_absolute_difference_in_changes_between_members_as_percent_of_their_mean_size": 10.0}, "B2GP-PLYP-D3(BJ) against ωB97M-V": {"on_each_member's_sign": {"agree": 3, "disagree": 0}, "on_each_pair's_order": {"agree": 3, "disagree": 0}, "mean_difference": -0.03, "mean_absolute_difference_as_percent_of_the_mean_size": 1.5, "mean_absolute_difference_in_changes_between_members_as_percent_of_their_mean_size": 10.7}, "CCSD(T) against ωB97M-V": {"on_each_member's_sign": {"agree": 2, "disagree": 0}, "on_each_pair's_order": {"agree": 1, "disagree": 0}, "mean_difference": -0.07, "mean_absolute_difference_as_percent_of_the_mean_size": 0.8, "mean_absolute_difference_in_changes_between_members_as_percent_of_their_mean_size": 25.0}}}, {"quantity": "the adiabatic ionisation energy, in eV", "methods_and_checks": ["Single points in PySCF, in a triple-zeta basis with diffuse functions (quadruple zeta for CCSD(T)), on ωB97X-D3(BJ) structures, with a shared spin–orbit shift and, unless the value is vertical, zero-point energy. A member may never have been made. Each ion has the lowest form that any start reached. Other isomers weren't searched for, and may lie lower. The check that follows covers only the members that are marked as within it. On 23 measured adiabatic ionisation energies of transition metals' compounds (small oxides, carbonyls, Cp compounds and three monofluorides), ωB97M-V is off by a mean of 0.22 eV (2.9%), which passes the limit of 5% that was set beforehand, as do its trends."], "members": [{"member": "WCp2H (X = Cp)", "ωB97M-V": 5.86, "PBE0-D3(BJ)": 5.89, "r²SCAN-D4": 5.94, "B2GP-PLYP-D3(BJ)": 5.98}, {"member": "WHF2 (X = F)", "note": "The doublet of WHF2 lies too close to its quartet to be sure of its spin.", "ωB97M-V": 8.21, "PBE0-D3(BJ)": 8.23, "r²SCAN-D4": 8.12, "B2GP-PLYP-D3(BJ)": 8.14, "CCSD(T)": 8.19}, {"member": "WHCl2 (X = Cl)", "ωB97M-V": 8.17, "PBE0-D3(BJ)": 8.13, "r²SCAN-D4": 8.0, "B2GP-PLYP-D3(BJ)": 8.03, "CCSD(T)": 8.11}], "agreement": {"margin": 0.05, "all methods": {"on_each_member's_sign": {"agree": 3, "disagree": 0}, "on_each_pair's_order": {"agree": 2, "disagree": 0, "too_close_to_tell": 1}}, "PBE0-D3(BJ) against ωB97M-V": {"on_each_member's_sign": {"agree": 3, "disagree": 0}, "on_each_pair's_order": {"agree": 2, "disagree": 0, "too_close_to_tell": 1}, "mean_difference": 0.00333, "mean_absolute_difference_as_percent_of_the_mean_size": 0.4, "mean_absolute_difference_in_changes_between_members_as_percent_of_their_mean_size": 3.0}, "r²SCAN-D4 against ωB97M-V": {"on_each_member's_sign": {"agree": 3, "disagree": 0}, "on_each_pair's_order": {"agree": 2, "disagree": 0, "too_close_to_tell": 1}, "mean_difference": -0.06, "mean_absolute_difference_as_percent_of_the_mean_size": 1.5, "mean_absolute_difference_in_changes_between_members_as_percent_of_their_mean_size": 10.6}, "B2GP-PLYP-D3(BJ) against ωB97M-V": {"on_each_member's_sign": {"agree": 3, "disagree": 0}, "on_each_pair's_order": {"agree": 2, "disagree": 0, "too_close_to_tell": 1}, "mean_difference": -0.03, "mean_absolute_difference_as_percent_of_the_mean_size": 1.5, "mean_absolute_difference_in_changes_between_members_as_percent_of_their_mean_size": 11.1}, "CCSD(T) against ωB97M-V": {"on_each_member's_sign": {"agree": 2, "disagree": 0}, "on_each_pair's_order": {"agree": 0, "disagree": 0, "too_close_to_tell": 1}, "mean_difference": -0.04, "mean_absolute_difference_as_percent_of_the_mean_size": 0.5, "mean_absolute_difference_in_changes_between_members_as_percent_of_their_mean_size": null}}}, {"quantity": "the adiabatic electron affinity, in eV", "methods_and_checks": ["Single points in PySCF, in a triple-zeta basis with diffuse functions (quadruple zeta for CCSD(T)), on ωB97X-D3(BJ) structures, with a shared spin–orbit shift and, unless the value is vertical, zero-point energy. A member may never have been made. Each ion has the lowest form that any start reached. Other isomers weren't searched for, and may lie lower. The check that follows covers only the members that are marked as within it. On 36 measured adiabatic electron affinities of transition metals' compounds (mostly oxides and carbonyls, with only two halides), ωB97M-V is off by a mean of 0.20 eV (9.8%), which passes the limit of 12% that was set beforehand, as do its trends."], "members": [{"member": "WCp2H (X = Cp)", "ωB97M-V": 0.5, "PBE0-D3(BJ)": 0.54, "r²SCAN-D4": 0.58, "B2GP-PLYP-D3(BJ)": 0.76}, {"member": "WHF2 (X = F)", "note": "The doublet of WHF2 lies too close to its quartet to be sure of its spin. The singlet of WHF2⁻ lies too close to its triplet to be sure of its spin.", "ωB97M-V": 1.19, "PBE0-D3(BJ)": 1.01, "r²SCAN-D4": 1.04, "B2GP-PLYP-D3(BJ)": 1.17, "CCSD(T)": 1.23}, {"member": "WHCl2 (X = Cl)", "ωB97M-V": 1.79, "PBE0-D3(BJ)": 1.77, "r²SCAN-D4": 1.75, "B2GP-PLYP-D3(BJ)": 1.71, "CCSD(T)": 1.81}], "agreement": {"margin": 0.05, "all methods": {"on_each_member's_sign": {"agree": 3, "disagree": 0}, "on_each_pair's_order": {"agree": 3, "disagree": 0}}, "PBE0-D3(BJ) against ωB97M-V": {"on_each_member's_sign": {"agree": 3, "disagree": 0}, "on_each_pair's_order": {"agree": 3, "disagree": 0}, "mean_difference": -0.0533, "mean_absolute_difference_as_percent_of_the_mean_size": 6.9, "mean_absolute_difference_in_changes_between_members_as_percent_of_their_mean_size": 17.1}, "r²SCAN-D4 against ωB97M-V": {"on_each_member's_sign": {"agree": 3, "disagree": 0}, "on_each_pair's_order": {"agree": 3, "disagree": 0}, "mean_difference": -0.0367, "mean_absolute_difference_as_percent_of_the_mean_size": 7.8, "mean_absolute_difference_in_changes_between_members_as_percent_of_their_mean_size": 17.8}, "B2GP-PLYP-D3(BJ) against ωB97M-V": {"on_each_member's_sign": {"agree": 3, "disagree": 0}, "on_each_pair's_order": {"agree": 3, "disagree": 0}, "mean_difference": 0.0533, "mean_absolute_difference_as_percent_of_the_mean_size": 10.3, "mean_absolute_difference_in_changes_between_members_as_percent_of_their_mean_size": 26.4}, "CCSD(T) against ωB97M-V": {"on_each_member's_sign": {"agree": 2, "disagree": 0}, "on_each_pair's_order": {"agree": 1, "disagree": 0}, "mean_difference": 0.03, "mean_absolute_difference_as_percent_of_the_mean_size": 2.0, "mean_absolute_difference_in_changes_between_members_as_percent_of_their_mean_size": 3.3}}}, {"quantity": "the peak of the total cross section for ionisation by electrons, in Å²", "methods_and_checks": ["The binary-encounter-Bethe (BEB) model, on PySCF's Hartree–Fock orbitals with its threshold moved to DFT's ionisation energy, or on G₀W₀'s levels from ωB97X-D3(BJ). Both have core potentials beyond Ne. On 1 measured peak cross section of a transition metal's compound, BEB on Hartree–Fock's levels is off by 0.30 Å² (2.0%), but that is too few to judge."], "members": [{"member": "WCp2H (X = Cp)", "BEB on Hartree–Fock's levels": 28.1, "BEB on G₀W₀'s levels": 32.8}, {"member": "WHF2 (X = F)", "note": "The doublet of WHF2 lies too close to its quartet to be sure of its spin.", "BEB on Hartree–Fock's levels": 6.82, "BEB on G₀W₀'s levels": 8.09}, {"member": "WHCl2 (X = Cl)", "BEB on Hartree–Fock's levels": 11.2, "BEB on G₀W₀'s levels": 13.0}], "agreement": {"BEB on G₀W₀'s levels against BEB on Hartree–Fock's levels": {"on_each_member's_sign": {"agree": 3, "disagree": 0}, "on_each_pair's_order": {"agree": 3, "disagree": 0}, "mean_difference": 2.59, "mean_absolute_difference_as_percent_of_the_mean_size": 16.8, "mean_absolute_difference_in_changes_between_members_as_percent_of_their_mean_size": 16.1}}}, {"quantity": "the mean static electronic polarisability, in Å³", "methods_and_checks": ["ωB97M-V without its VV10 term, in PySCF, with all electrons in x2c-TZVPPall and diffuse functions. The polarisability is the electronic part alone, from the dipole in small static fields. The check that follows covers only the members that are marked as within it. On 16 measured polarisabilities (of hydrides, halides, three metallocenes and OsO4), ωB97M-V is off by a mean of 0.31 Å³ (3.6%), which passes the limit of 6% that was set beforehand, as do its trends."], "members": [{"member": "WCp2H (X = Cp)", "ωB97M-V": 21.0}, {"member": "WHF2 (X = F)", "note": "The doublet of WHF2 lies too close to its quartet to be sure of its spin.", "ωB97M-V": 6.37}, {"member": "WHCl2 (X = Cl)", "ωB97M-V": 10.7}]}]}